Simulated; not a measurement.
{"formula": "Ba4TiSn3Si12O36", "space_group": "P312", "property": "band gap", "method": {"name": "HSE06, without phonons or spin–orbit coupling, but for the values that name the coupling", "program": "dft"}, "notes": ["Whether the gap is direct is left open, since the calculated cell is nearly 2 copies of a smaller one, whose bands it folds together.", "The change that spin–orbit coupling makes to the gap is from HSE06 made self-consistent with it."], "values": {"band_gap_eV": 5.3, "gap_type": null, "least_direct_gap_eV": null, "band_gap_with_spin_orbit_eV": 5.3}, "structure": {"cell": {"a": 6.728, "c": 19.732}, "sites": [["Ba", "1a", 0, 0, 0], ["Ba", "1b", 0, 0, 0.5], ["Ba", "2g", 0, 0, 0.2483], ["Ti", "1c", "1/3", "2/3", 0], ["Sn", "1d", "1/3", "2/3", 0.5], ["Sn", "2h", "1/3", "2/3", 0.2488], ["Si", "6l", 0.4491, 0.0478, 0.1224], ["Si", "6l", 0.4469, 0.0498, 0.6257], ["O", "6l", 0.0848, 0.4112, 0.1914], ["O", "6l", 0.0874, 0.4095, 0.5575], ["O", "6l", 0.088, 0.4088, 0.6937], ["O", "6l", 0.0986, 0.4217, 0.0558], ["O", "6l", 0.4167, 0.1389, 0.3742], ["O", "6l", 0.4156, 0.1412, 0.8788]], "relaxed_in": "r²SCAN", "starting_structure": "a calculated one from the Materials Project"}, "ground_state": {"method": "r²SCAN", "program": "dft", "energy_above_hull_meV_per_atom": 0, "band_gap_eV": 3.94, "band_gap_with_spin_orbit_eV": 3.94, "magnetic_order": "none"}, "notes_on_the_results": {"on_the_method": {"known_error": "In our tests on 35 oxides of early transition metals to which it gave over 4 eV, HSE06's gap was always wider than the measured one, mostly an edge of absorption, by 1.0 eV on average."}}, "run_times": {"this_property": ["HSE06 single point with band energies, 2 runs (56 atoms, 9 k-points): 62 s (bands at 1 k-point) and 2.1 min (bands at 4 k-points) on 16 vCPUs (AMD EPYC).", "HSE06+SOC single point with band energies (56 atoms, 9 k-points, bands at 1 k-point): 3.6 min on 32 vCPUs (AMD EPYC).", "Together these used 2.7 vCPU-hours."]}}